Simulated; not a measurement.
{"formula": "BaCa2In6O12", "space_group": "P-6", "property": "infrared spectrum", "method": {"name": "r²SCAN, from the harmonic vibrations at Γ and the Born charges", "program": "dft", "known_error": "In our tests of r²SCAN on 200 measured infrared and Raman lines of 41 crystals, half of the frequencies were within 1.6% and nine in ten within 7%, soft ones worst, but no intensity was compared with a measurement."}, "notes": ["By symmetry, the optical modes are 12A′ + 6E″, seen in Raman spectra alone; 8A″, seen in infrared spectra alone; and 14E′, seen in both Raman and infrared spectra.", "Only a few kinds of bond are examined in naming a mode's motion, so it may also stretch others.", "The lines are at their harmonic, transverse frequencies. Stability away from Γ wasn't calculated. Intensities are areas, averaged over directions and for a mole of the formula as it's written. A relative one has the largest as 100, and is null where symmetry forbids the line. Brackets give the direction of the field that is absorbed. Only the main shares of the kinetic energy are given.", "The remaining notes are on the crystal's structure and ground state.", "The gap in r²SCAN is typically 20 to 30% too narrow, by our tests."], "caution": "Some of these results are doubtful; see the notes after them.", "structure": {"cell": {"a": 9.907, "c": 3.249}, "sites": [["Ba", "1a", 0, 0, 0], ["Ca", "1c", "1/3", "2/3", 0], ["Ca", "1f", "2/3", "1/3", 0.5], ["In", "3j", 0.005, 0.3531, 0], ["In", "3k", 0.3525, 0.3482, 0.5], ["O", "3j", 0.1126, 0.8019, 0], ["O", "3j", 0.5316, 0.3975, 0], ["O", "3k", 0.1304, 0.5285, 0.5], ["O", "3k", 0.2859, 0.1017, 0.5]], "relaxed_in": "r²SCAN", "starting_structure": "a calculated one from the Materials Project"}, "values": {"infrared_active_lines": 22, "strongest_line_cm-1": 351, "its_intensity_km_per_mol": 3398, "total_intensity_km_per_mol": 14217, "highest_polar_longitudinal_frequency_cm-1": 618, "lines": [{"frequency_cm-1": 47, "symmetry": "A″ (∥ c)", "relative_intensity": 0, "raman_active": false, "kinetic_energy": "Ba 87%"}, {"frequency_cm-1": 81, "symmetry": "E′ (⊥ c)", "relative_intensity": 1, "raman_active": true, "kinetic_energy": "In 44%, Ba 35%"}, {"frequency_cm-1": 91, "symmetry": "E″", "relative_intensity": null, "raman_active": true, "kinetic_energy": "In 90%"}, {"frequency_cm-1": 99, "symmetry": "E″", "relative_intensity": null, "raman_active": true, "kinetic_energy": "In 90%"}, {"frequency_cm-1": 105, "symmetry": "A′", "relative_intensity": null, "raman_active": true, "kinetic_energy": "In 89%"}, {"frequency_cm-1": 109, "symmetry": "A′", "relative_intensity": null, "raman_active": true, "kinetic_energy": "In 93%"}, {"frequency_cm-1": 116, "symmetry": "A″ (∥ c)", "relative_intensity": 0, "raman_active": false, "kinetic_energy": "In 91%"}, {"frequency_cm-1": 126, "symmetry": "E′ (⊥ c)", "relative_intensity": 4, "raman_active": true, "kinetic_energy": "In 65%, Ca 19%"}, {"frequency_cm-1": 135, "symmetry": "E′ (⊥ c)", "relative_intensity": 19, "raman_active": true, "kinetic_energy": "Ba 38%, In 28%, O 25%"}, {"frequency_cm-1": 146, "symmetry": "A″ (∥ c)", "relative_intensity": 0, "raman_active": false, "kinetic_energy": "Ca 78%"}, {"frequency_cm-1": 150, "symmetry": "A″ (∥ c)", "relative_intensity": 0, "raman_active": false, "kinetic_energy": "Ca 91%"}, {"frequency_cm-1": 186, "symmetry": "E′ (⊥ c)", "relative_intensity": 3, "raman_active": true, "kinetic_energy": "O 47%, In 36%"}, {"frequency_cm-1": 191, "symmetry": "A′", "relative_intensity": null, "raman_active": true, "kinetic_energy": "In 90%"}, {"frequency_cm-1": 203, "symmetry": "A′", "relative_intensity": null, "raman_active": true, "kinetic_energy": "In 66%, O 34%"}, {"frequency_cm-1": 220, "symmetry": "E′ (⊥ c)", "relative_intensity": 1, "raman_active": true, "kinetic_energy": "In 57%, Ca 26%, O 17%"}, {"frequency_cm-1": 228, "symmetry": "A′", "relative_intensity": null, "raman_active": true, "kinetic_energy": "O 81%, In 19%"}, {"frequency_cm-1": 251, "symmetry": "E′ (⊥ c)", "relative_intensity": 27, "raman_active": true, "kinetic_energy": "Ca 55%, In 28%, O 16%"}, {"frequency_cm-1": 277, "symmetry": "E′ (⊥ c)", "relative_intensity": 21, "raman_active": true, "kinetic_energy": "O 44%, In 30%, Ca 25%"}, {"frequency_cm-1": 282, "symmetry": "E′ (⊥ c)", "relative_intensity": 36, "raman_active": true, "kinetic_energy": "O 53%, In 25%, Ca 21%"}, {"frequency_cm-1": 284, "symmetry": "E″", "relative_intensity": null, "raman_active": true, "kinetic_energy": "O 97%", "motion": "stretches In–O"}, {"frequency_cm-1": 302, "symmetry": "A″ (∥ c)", "relative_intensity": 85, "raman_active": false, "kinetic_energy": "O 82%", "motion": "stretches In–O"}, {"frequency_cm-1": 340, "symmetry": "A″ (∥ c)", "relative_intensity": 11, "raman_active": false, "kinetic_energy": "O 94%", "motion": "stretches In–O"}, {"frequency_cm-1": 340, "symmetry": "E″", "relative_intensity": null, "raman_active": true, "kinetic_energy": "O 97%", "motion": "stretches In–O"}, {"frequency_cm-1": 351, "symmetry": "E′ (⊥ c)", "relative_intensity": 100, "raman_active": true, "kinetic_energy": "O 88%", "motion": "stretches In–O"}, {"frequency_cm-1": 360, "symmetry": "A′", "relative_intensity": null, "raman_active": true, "kinetic_energy": "O 98%", "motion": "stretches In–O"}, {"frequency_cm-1": 364, "symmetry": "A″ (∥ c)", "relative_intensity": 42, "raman_active": false, "kinetic_energy": "O 90%", "motion": "stretches In–O"}, {"frequency_cm-1": 374, "symmetry": "E″", "relative_intensity": null, "raman_active": true, "kinetic_energy": "O 94%", "motion": "stretches In–O"}, {"frequency_cm-1": 382, "symmetry": "A′", "relative_intensity": null, "raman_active": true, "kinetic_energy": "O 87%"}, {"frequency_cm-1": 383, "symmetry": "E′ (⊥ c)", "relative_intensity": 2, "raman_active": true, "kinetic_energy": "O 91%", "motion": "stretches In–O"}, {"frequency_cm-1": 396, "symmetry": "A′", "relative_intensity": null, "raman_active": true, "kinetic_energy": "O 92%", "motion": "stretches In–O"}, {"frequency_cm-1": 432, "symmetry": "E″", "relative_intensity": null, "raman_active": true, "kinetic_energy": "O 92%", "motion": "stretches In–O"}, {"frequency_cm-1": 439, "symmetry": "A″ (∥ c)", "relative_intensity": 8, "raman_active": false, "kinetic_energy": "O 93%", "motion": "stretches In–O"}, {"frequency_cm-1": 446, "symmetry": "E′ (⊥ c)", "relative_intensity": 50, "raman_active": true, "kinetic_energy": "O 95%", "motion": "stretches In–O"}, {"frequency_cm-1": 465, "symmetry": "A′", "relative_intensity": null, "raman_active": true, "kinetic_energy": "O 91%", "motion": "stretches In–O"}, {"frequency_cm-1": 492, "symmetry": "E′ (⊥ c)", "relative_intensity": 0, "raman_active": true, "kinetic_energy": "O 97%", "motion": "stretches In–O"}, {"frequency_cm-1": 518, "symmetry": "A′", "relative_intensity": null, "raman_active": true, "kinetic_energy": "O 92%", "motion": "stretches In–O"}, {"frequency_cm-1": 531, "symmetry": "A′", "relative_intensity": null, "raman_active": true, "kinetic_energy": "O 98%", "motion": "stretches In–O"}, {"frequency_cm-1": 550, "symmetry": "E′ (⊥ c)", "relative_intensity": 2, "raman_active": true, "kinetic_energy": "O 94%", "motion": "stretches In–O"}, {"frequency_cm-1": 595, "symmetry": "A′", "relative_intensity": null, "raman_active": true, "kinetic_energy": "O 99%", "motion": "stretches In–O"}, {"frequency_cm-1": 612, "symmetry": "E′ (⊥ c)", "relative_intensity": 2, "raman_active": true, "kinetic_energy": "O 94%", "motion": "stretches In–O"}]}, "ground_state": {"method": "r²SCAN", "program": "dft", "energy_above_hull_meV_per_atom": 0, "magnetic_order": "none"}, "notes_on_the_results": {"notes": ["The second strongest line, at 302 cm⁻¹, is 85% as strong as the strongest, so a small error could make them change places.", "The Born charges, as means over directions and each element's atoms, are 2.76 for Ba, 2.49 for Ca, 3.27 for In and −2.28 for O. A line's dipole needn't follow from the mean Born charges, since their principal values run from 2.07 to 3.11 for Ba.", "The remaining notes are on the crystal's structure and ground state.", "The crystal's relaxation began in space group P3 with 21 atoms in the primitive cell, and ended within 0.03 Å of the higher symmetry of space group P-6."]}, "run_times": {"this_property": ["r²SCAN DFPT Γ-point phonons, permittivity and Born charges with their ground state (21 atoms, 81 k-points, further k-points of its own for the field's response): 73 s on 16 vCPUs (AMD EPYC)."]}}